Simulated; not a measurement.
{"formula": "LaCo2Ga2", "space_group": "I4/mmm", "property": "orbital make-up of the electronic states", "method": {"name": "r²SCAN, with Löwdin's projections of the states", "program": "our DFT code", "known_error": "In our tests on 61 crystals, our DFT code and VASP agreed within 0.05 eV on a centre and 1 point on a share nine times in ten, but another choice of orbitals often changes a share by 10 to 60% of itself, and typically moves a centre by 0.1 eV, or by 0.3 for an early metal's d and 0.7 for a metal's p."}, "notes": ["Our DFT code projects the states on free atoms' orbitals, made orthogonal by Löwdin's method, and our own script averages over energy, so counts and shares are approximate.", "A shell's centre is the mean energy of the middle 80% of its filled states, over all its element's atoms, and its marks are the means around their 10% and 90% points. Its count includes its share of the bonds, so a formally empty shell has one too.", "Energies are from the Fermi level, and states are counted down to −12 eV, or −17 for La 5d, Ga 4s and Ga 4p. A shell may have gaps between its marks, so its centre is a mean and needn't be a level. Weight in a distant band can pull a mark far out, and the centre too.", "Densities of states are of both spins, and are converged to about 5%, except beside narrow peaks and in dips. Those at the Fermi level are averaged over about 0.1 eV, so beside a steep edge they take in its tail.", "The rest of the states lies in shells that aren't named, such as most elements' outer s, or in no orbital, as between the atoms. Most metals' empty p shells aren't projected on, so their neighbours' counts and shares take in part of that weight.", "The d shell of La is wide enough to take in part of the neighbours' states, so its weight in the filled states and at the Fermi level can be too high.", "The f shell of La is empty in the free atom, so its count is mixed in from other states, and its weight in the filled states and at the Fermi level depends much on the projection.", "The remaining notes are on the crystal's structure and ground state.", "r²SCAN puts the magnetic metals Cr, Fe and Co too low in energy beside many of their compounds, so one that has been made can seem unstable, most of all where that element is among its competing phases.", "r²SCAN can give a metal moments that are too large, or that the real one lacks, and can choose the wrong order."], "structure": {"cell": {"a": 4.243, "c": 9.888}, "sites": [["La", "2a", 0, 0, 0], ["Co", "4d", 0, 0.5, 0.25], ["Ga", "4e", 0, 0, 0.3607]], "relaxed_in": "r²SCAN", "starting_structure": "a calculated one from the Alexandria database"}, "values": {"filled_shells": {"La 5d": {"electrons_per_atom": 2.2, "centre_eV": -2.39, "lower_mark_eV": -6.8, "upper_mark_eV": -0.4}, "La 4f": {"electrons_per_atom": 0.2, "centre_eV": -1.57, "lower_mark_eV": -4.3, "upper_mark_eV": -0.3}, "Co 3d": {"electrons_per_atom": 7.8, "centre_eV": -1.98, "lower_mark_eV": -3.3, "upper_mark_eV": -0.7}, "Ga 4s": {"electrons_per_atom": 1.2, "centre_eV": -6.71, "lower_mark_eV": -8.3, "upper_mark_eV": -3.2}, "Ga 4p": {"electrons_per_atom": 2.4, "centre_eV": -2.55, "lower_mark_eV": -6.8, "upper_mark_eV": -0.7}}, "states_at_the_fermi_level_per_eV_per_atom": 0.58, "mean_states_per_eV_per_atom_in_ranges_from_the_fermi_level": {"−1.5 to 0 eV": 1.07, "−0.3 to 0 eV": 0.51, "0 to 0.3 eV": 0.57, "0 to 1.5 eV": 0.69}, "shares_at_the_fermi_level_percent": {"Co 3d": 44, "La 5d": 23, "Ga 4p": 21, "Ga 4s": 4, "La 4f": 3, "the rest": 6}, "states_at_the_fermi_level_per_eV_per_atom_of_its_element": {"La 5d": 0.67, "La 4f": 0.077, "Co 3d": 0.63, "Ga 4s": 0.053, "Ga 4p": 0.31}}, "ground_state": {"method": "r²SCAN", "program": "our DFT code", "energy_above_hull_meV_per_atom": 145, "magnetic_order": "antiferromagnetic"}, "notes_on_the_results": {"notes": ["Within 1.5 eV of the Fermi level the density of states, per eV and atom and averaged over about 0.1 eV, is highest (1.75) at −1.25 eV. It stays above half of that from −2.03 to −0.53 eV, which reaches beyond those 1.5 eV. Within 1.5 eV of the Fermi level it is lowest (0.41) at +1.20 eV."]}, "run_times": {"this_property": ["Our DFT code, r²SCAN single point with density of states (5 atoms, 9×9×9 k-mesh, 17×17×17 k-mesh for the density of states, spin-polarised): 43 s on 16 vCPUs (AMD EPYC)."]}}